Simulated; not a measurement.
{"series": "Knocking Hf, kicked with any ligands of its own, off hydroxylated monoclinic HfO₂(001), with 7.6 bridging OH per nm², along the normal, after a modification (OH replaced by F)", "what_changes": "the coverage, and with it the site", "about": "These values are gathered from the members' own records, and the series may have further members that aren't given here. A pair of members is compared in the methods that have both. The methods disagree on it if two put it in opposite orders, each by more than any stated margin, and it's otherwise too close to tell if one is within that margin. Signs are counted likewise. A percentage is null where the mean size is within the margin. Agreement between methods doesn't show that they're right.", "quantities": [{"quantity": "the least kick that takes it off, in eV", "methods_and_checks": ["Molecular dynamics in r²SCAN in VASP, on few k-points, with each threshold found to within 3%. Where surfaces are compared, each has one site, chosen for its few bonds to the host, and beside a foreign atom if any is. It needn't be the easiest site. A group's atoms all get the same velocity, and the threshold for a recoil of just one of them could be quite different. A sample was searched again in other functionals. Three thresholds in r²SCAN were checked against electron-beam damage. A threshold's largest part is the energy to free an atom, which was checked by 24 elements' cohesive energies, without zero-point or spin–orbit terms. In r²SCAN those are a mean of 0.36 eV (6%) off, and the differences between elements 0.51 eV (25%), of which 94% have the right sign. The three thresholds meet the marks that were set beforehand, and those differences miss theirs, of 20%. Neither check has a surface of this sort, so it's unchecked."], "members": [{"member": "none: Hf from atom 96, with 6 bonds to O", "note": "HfO(OH)₂ leaves. Its own record lists doubts.", "r²SCAN": 12.3}, {"member": "1 in the cell, or 0.9 per nm²: Hf from atom 96, with 6 bonds to F and O", "note": "HfFO(OH) leaves. Its own record lists doubts.", "r²SCAN": 17.0}, {"member": "6 in the cell, or 5.7 per nm²: Hf from atom 97, with 6 bonds to F and O", "note": "HfF₂O leaves. Its own record lists doubts.", "r²SCAN": 20.9}]}, {"quantity": "the frozen removal energy, in eV", "methods_and_checks": ["In VASP, on few k-points. The energy to take the kicked atoms far away with every atom frozen, theirs and the slab's, as single points on the r²SCAN structure. The slab and the free atoms are each neutral, and each the lowest that a few starting spins led to. The other methods start from r²SCAN's electronic states, and only rVV10 has long-range dispersion. Nothing relaxes, so it's more than a desorption energy. It can't be measured."], "members": [{"member": "none: Hf from atom 96, with 6 bonds to O", "note": "Its own record lists doubts.", "r²SCAN": 24.68, "r²SCAN+rVV10": 25.01, "PBEsol": 24.63, "RPBE": 22.16, "HSE06": 24.86}, {"member": "1 in the cell, or 0.9 per nm²: Hf from atom 96, with 6 bonds to F and O", "note": "Its own record lists doubts.", "r²SCAN": 25.05, "r²SCAN+rVV10": 25.38, "PBEsol": 24.94, "RPBE": 22.47, "HSE06": 25.16}, {"member": "6 in the cell, or 5.7 per nm²: Hf from atom 97, with 6 bonds to F and O", "note": "Its own record lists doubts.", "r²SCAN": 25.4, "r²SCAN+rVV10": 25.73, "PBEsol": 25.43, "RPBE": 22.89, "HSE06": 25.6}], "agreement": {"margin": 0.1, "all methods": {"on_each_member's_sign": {"agree": 3, "disagree": 0}, "on_each_pair's_order": {"agree": 3, "disagree": 0}}, "r²SCAN+rVV10 against r²SCAN": {"on_each_member's_sign": {"agree": 3, "disagree": 0}, "on_each_pair's_order": {"agree": 3, "disagree": 0}, "mean_difference": 0.33, "mean_absolute_difference_as_percent_of_the_mean_size": 1.3, "mean_absolute_difference_in_changes_between_members_as_percent_of_their_mean_size": 0.0}, "PBEsol against r²SCAN": {"on_each_member's_sign": {"agree": 3, "disagree": 0}, "on_each_pair's_order": {"agree": 3, "disagree": 0}, "mean_difference": -0.0433, "mean_absolute_difference_as_percent_of_the_mean_size": 0.3, "mean_absolute_difference_in_changes_between_members_as_percent_of_their_mean_size": 19.4}, "RPBE against r²SCAN": {"on_each_member's_sign": {"agree": 3, "disagree": 0}, "on_each_pair's_order": {"agree": 3, "disagree": 0}, "mean_difference": -2.54, "mean_absolute_difference_as_percent_of_the_mean_size": 10.1, "mean_absolute_difference_in_changes_between_members_as_percent_of_their_mean_size": 9.7}, "HSE06 against r²SCAN": {"on_each_member's_sign": {"agree": 3, "disagree": 0}, "on_each_pair's_order": {"agree": 3, "disagree": 0}, "mean_difference": 0.163, "mean_absolute_difference_as_percent_of_the_mean_size": 0.7, "mean_absolute_difference_in_changes_between_members_as_percent_of_their_mean_size": 12.5}}}]}